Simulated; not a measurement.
{"formula": "AlN", "space_group": "P4_2/mnm", "property": "point defect", "of": {"defect": "P on N's site"}, "method": {"name": "HSE06 supercell at one k-point, with the atoms held where r²SCAN left them after a search in PBEsol, and corrected for its size", "program": "VASP 6.6.1, with our DFT code for the band gap and the permittivities, and pydefect 0.10.1 for the correction", "known_error": "This sort of defect wasn't checked systematically, but donors' levels deeper than 0.1 eV were 0.3 eV from measured ones on average, and anion vacancies' 0.5 eV; it binds localised holes less deeply than our study in r²SCAN, by up to 2 eV in the widest gaps."}, "notes": ["Charges from +4 to −2 were calculated, in a supercell of 64 atoms whose images lie 9.7 Å apart. There, at one mean-value k-point, away from Γ, VASP relaxed 27 defect structures with PBEsol, and then, with r²SCAN, the best at each charge that the defect held. A relaxation stops, often at its first step in the second functional, once it is predicted to gain under 4 meV more in the first or 8 meV in the second, and that gain is counted. One that runs out of steps may have up to 50 meV left. The size correction (after Kumagai and Oba) uses a static permittivity of 6.9 to 8.3 by axis.", "VASP then ran HSE06 on six of the defect's structures and on the perfect cell, with the atoms held. Those are the states that were stable in r²SCAN or might become so, and the hybrid hasn't tested any other charge. The valence-band top is the perfect cell's highest level, moved by r²SCAN's step from its k-point to the true top, and the gap of 5.2 eV is HSE06's by our DFT code.", "No charge more positive than +4 was calculated, though it may reach one, so a level may be missing. An electron that might trap itself beside it wasn't sought. Only the nearest neighbours are listed, so longer bonds may be left out.", "The remaining notes are on the crystal's structure and ground state.", "The gap in r²SCAN is typically 20 to 30% too narrow, by our tests."], "caution": "Some of these results are doubtful; see the notes after them.", "values": {"host_band_gap_eV": 5.2, "stable_charges": [4, 3, 2, 1, 0], "further_charges_may_be_stable": true, "transition_levels": [{"charges": "+4/+3", "above_valence_band_eV": 0.31, "below_conduction_band_eV": 4.9}, {"charges": "+3/+2", "above_valence_band_eV": 0.32, "below_conduction_band_eV": 4.89}, {"charges": "+2/+1", "above_valence_band_eV": 0.58, "below_conduction_band_eV": 4.63}, {"charges": "+1/0", "above_valence_band_eV": 0.95, "below_conduction_band_eV": 4.25}]}, "structure": {"cell": {"a": 5.286, "c": 3.1}, "sites": [["Al", "4f", 0.1768, 0.1768, 0], ["N", "4g", 0.1848, 0.8152, 0]], "relaxed_in": "r²SCAN", "starting_structure": "a calculated one from the Open Quantum Materials Database"}, "ground_state": {"method": "r²SCAN", "program": "our DFT code", "energy_above_hull_meV_per_atom": 33, "magnetic_order": "none"}, "notes_on_the_results": {"notes": ["As the Fermi level rises through the gap, the defect's charge goes from +4 to +3, then +2, then +1, then 0. (+4/+3) lies 0.31 eV above the valence-band top and 4.90 eV below the conduction-band bottom. (+3/+2) lies 0.32 eV above the valence-band top and 4.89 eV below the conduction-band bottom. (+2/+1) lies 0.58 eV above the valence-band top and 4.63 eV below the conduction-band bottom. (+1/0) lies 0.95 eV above the valence-band top and 4.25 eV below the conduction-band bottom. No negative state was found to be stable in the gap.", "Counting from the valence-band top, the study from r²SCAN's energies, in the same gap, has (+4/+3) at 0.20 eV; (+3/+1) unsettled at 0.40 eV; (+1/0) at 1.20 eV. That study's energy at a charge of +1 isn't plain r²SCAN's, whose self-interaction tends to spread a carrier. The trapped hole's energy is taken from its orbital, as calculated in the same structure without that carrier.", "At a charge of 0, it has 4 Al at 2.14 to 2.22 Å, where N had 4 Al at 1.86 to 1.91 Å. At a charge of +1, with one unpaired electron and 50% of the atoms' spin on one P, it has 4 Al at 2.18 to 2.33 Å, where N had 4 Al at 1.86 to 1.91 Å. At a charge of +2, it has 1 N at 1.89 Å and 1 Al at 2.18 Å, where N had 4 Al at 1.86 to 1.91 Å (of which 3 Al are now 2.34 to 2.51 Å away), and lies 0.6 Å off the site, and one Al atom has moved 1.0 Å away from the defect's site. At a charge of +3, with one unpaired electron and 46% of the atoms' spin on one P, it has 1 N at 1.79 Å, where N had 4 Al at 1.86 to 1.91 Å (of which 4 Al are now 2.24 to 2.54 Å away), and lies 0.8 Å off the site, and one Al atom has moved 1.1 Å away from the defect's site. At a charge of +4, it has 2 N at 1.73 to 1.91 Å, where N had 4 Al at 1.86 to 1.91 Å (of which 4 Al are now 2.18 to 3.27 Å away), and lies 1.3 Å off the site, and one Al atom has moved 0.9 Å away from the defect's site.", "With self-interaction taken out, the study in r²SCAN traps a hole 1.20 eV from the valence-band top, at a charge of +1. Methods can differ by half an eV or more on such a carrier, even on one structure.", "The charge +3 is stable by only 0.01 eV, which is within this method's error, so it may not be stable at all. HSE06 often makes so wide a gap too narrow, by a few tenths of an eV or, in the widest, by over 2 eV, so levels may lie further from one edge or both than is given, and one just inside the true gap may be missed.", "The remaining notes are on the crystal's structure and ground state.", "The crystal lies 33 meV per atom above another structure of this formula, a measured one (COD 9008860) in space group P6_3mc."]}, "run_times": {"this_property": ["Our DFT code, r²SCAN single point (8 atoms, 90 k-points): 4 s on 4 vCPUs (AMD EPYC).", "Our DFT code, HSE06 single point with band energies (8 atoms, 54 k-points, bands at 1 k-point): 7 s on 16 vCPUs (AMD EPYC).", "Our DFT code, r²SCAN single point with band energies (8 atoms, 250 k-points, bands at 4 k-points): 5 s on 4 vCPUs (AMD EPYC).", "Our DFT code, r²SCAN DFPT Γ-point phonons, permittivity and Born charges with their ground state (8 atoms, 90 k-points, further k-points of its own for the field's response): 16 s on 4 vCPUs (AMD EPYC).", "pydefect, finite-size charge corrections, 40 runs: 1 to 5 s each on 4 vCPUs (AMD EPYC), summing to 1.8 min.", "Its runs, timed or not, include those on the perfect crystal, and the semilocal search for the defect's structures."]}}